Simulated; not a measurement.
{"material": "amorphous NbSmO₄ on Ge", "family": "amorphous insulators on silicon, germanium and other cubic channels", "design": {"channel": "Ge", "host": "Sm", "guest": "Nb", "share": 0.5, "nitrogen": 0}, "what": "one periodic stack of amorphous NbSmO₄ and Ge(001), with two interfaces", "formula": "Nb20Sm20Ge88O96", "method": "A stack is periodic, with two abrupt interfaces on Ge(001), and has no native oxide, interlayer, hydrogen or fixed charge. The insulator has just enough extra anions to take the electrons of the faces' cut bonds. The insulator was melted and quenched between the faces by the learned potential PET-MAD, with every mass set to 25 u, under restraints that keep the channel whole, its back bonds free of anions, the anions apart and the film unpolarised. Then r²SCAN relaxed it for up to about eight steps at one k-point, with the channel's inner planes held, and lined up the two sides by the potentials at their atoms. The insulator's edges are medians over 6 cells of the glass alone, which PET-MAD quenched and r²SCAN relaxed. They are from PBE0 with 1/ε∞ of exact exchange, in one snapshot of PET-MAD's zero-point and 300 K vibrations. The channel's edges are HSE06's at r²SCAN's lattice, with the valence edge raised as spin–orbit coupling raises r²SCAN's. The code is our DFT code, but for the channel's lattice and spin–orbit shift and the glass's ε∞, which are VASP's.", "check_against_measurements": {"summary": "This method failed its check, against internal photoemission from one group on 12 channels and photoemission from seven groups on silicon. Between channels, a change in the insulator's conduction edge over the channel's valence edge was 0.68 eV off (root mean square), where 0.5 was allowed and predicting no change gives 0.70. A change of insulator was 0.69 eV off for electrons, against 0.64, and 0.87 for holes, against 0.92. Without silica, both were about twice as far off as predicting no change. Against internal photoemission, the conduction edges of insulators other than silica lay 0.5 eV too low on silicon, on average, and 0.5 eV too high on germanium. Barriers for holes were 0.7 eV too high on average, and Al₂O₃'s and HfO₂'s on silicon 0.9 to 2.3 eV too high. Nine of the alloy channels weren't compared, SiGe among them. The channel's gap, which the barrier for electrons subtracts, is unchecked, as are the density, the permittivity and the bonds.", "properties": {}}, "known_limit": "Where our DFT code holds a lanthanide's 4f shell in the core, it uses pslibrary's PAW files with an added f projector. That projector was set by agreement with VASP, so a repeat in VASP isn't wholly independent.", "caveats": ["The potential feels no long-range field, and it sets where the ions near the interface end up, and so the interface's dipole. Melting eight pairs again in r²SCAN moved their mean barriers by up to 0.7 eV, and the standard errors leave that out.", "A stack has a gap if r²SCAN gives it over 0.3 eV at its one k-point. The others are averaged in, and the mean is unsound if they are the majority.", "The learned potential treated Sm as Y. DFT has Sm with its 4f shell in the core, so the edges leave out any 4f levels.", "By our own rule, a cell is partly crystallised if its cations' strongest Bragg peak is over half a perfect crystal's. Glassy ones have 0.15 to 0.4 of it, and some lie between.", "The hybrid's gaps of these glasses can miss those of real films by about 2 eV either way. Silica's is 9.9 eV against a measured 8.9 (Afanas'ev and Stesmans, 2000)."], "this_stack": {"electron_barrier_ev": 2.056, "hole_barrier_ev": 2.77, "r2scan_gap_at_one_k_point_ev": 0.515}, "mean_of_all_stacks": {"electron_barrier_ev": 1.969, "hole_barrier_ev": 2.855, "percent_with_a_gap": 100.0}, "partly_crystallised": false, "strongest_bragg_peak_of_the_cations": 0.249, "mean_atom_of_the_channel_faces": {"bonds_to_insulator_anions": 2.0, "bonds_to_insulator_cations": 0.0, "bonds_along_the_face": 0.0, "share_with_under_four_bonds": 0.062}, "largest_force_left_ev_angstrom": 0.317, "quench_ps": 13.8, "structure_from_learned_potential": {"lattice_angstrom": [[11.361, 0.0, 0.0], [0.0, 11.361, 0.0], [0.0, 0.0, 36.116]], "sites_fractional": [["Ge", 0.0259, 0.0321, 0.3841], ["Ge", 0.2421, 0.2243, 0.3929], ["Ge", 0.0147, 0.5166, 0.4034], ["Ge", 0.2227, 0.7417, 0.3961], ["Ge", 0.5192, 0.0318, 0.3969], ["Ge", 0.7353, 0.2423, 0.3939], ["Ge", 0.5057, 0.524, 0.3988], ["Ge", 0.7282, 0.7245, 0.3925], ["Ge", 0.1286, 0.3805, 0.3586], ["Ge", 0.3781, 0.1213, 0.3521], ["Ge", 0.1257, 0.8735, 0.3513], ["Ge", 0.3689, 0.6307, 0.3571], ["Ge", 0.6169, 0.3825, 0.357], ["Ge", 0.871, 0.1371, 0.3512], ["Ge", 0.623, 0.88, 0.3574], ["Ge", 0.8798, 0.6167, 0.3561], ["Ge", 0.0051, 0.2596, 0.3154], ["Ge", 0.253, 0.9973, 0.3137], ["Ge", 0.9955, 0.7484, 0.315], ["Ge", 0.2521, 0.5006, 0.3166], ["Ge", 0.5013, 0.2534, 0.3155], ["Ge", 0.7495, 0.9992, 0.3156], ["Ge", 0.4979, 0.7534, 0.3171], ["Ge", 0.7485, 0.4986, 0.3163], ["Ge", 0.125, 0.125, 0.2752], ["Ge", 0.375, 0.375, 0.2752], ["Ge", 0.125, 0.625, 0.2752], ["Ge", 0.375, 0.875, 0.2752], ["Ge", 0.625, 0.125, 0.2752], ["Ge", 0.875, 0.375, 0.2752], ["Ge", 0.625, 0.625, 0.2752], ["Ge", 0.875, 0.875, 0.2752], ["Ge", 0.0, 0.0, 0.2359], ["Ge", 0.25, 0.25, 0.2359], ["Ge", 0.0, 0.5, 0.2359], ["Ge", 0.25, 0.75, 0.2359], ["Ge", 0.5, 0.0, 0.2359], ["Ge", 0.75, 0.25, 0.2359], ["Ge", 0.5, 0.5, 0.2359], ["Ge", 0.75, 0.75, 0.2359], ["Ge", 0.125, 0.375, 0.1966], ["Ge", 0.375, 0.125, 0.1966], ["Ge", 0.125, 0.875, 0.1966], ["Ge", 0.375, 0.625, 0.1966], ["Ge", 0.625, 0.375, 0.1966], ["Ge", 0.875, 0.125, 0.1966], ["Ge", 0.625, 0.875, 0.1966], ["Ge", 0.875, 0.625, 0.1966], ["Ge", 0.0, 0.25, 0.1573], ["Ge", 0.25, 0.0, 0.1573], ["Ge", 0.0, 0.75, 0.1573], ["Ge", 0.25, 0.5, 0.1573], ["Ge", 0.5, 0.25, 0.1573], ["Ge", 0.75, 0.0, 0.1573], ["Ge", 0.5, 0.75, 0.1573], ["Ge", 0.75, 0.5, 0.1573], ["Ge", 0.125, 0.125, 0.118], ["Ge", 0.375, 0.375, 0.118], ["Ge", 0.125, 0.625, 0.118], ["Ge", 0.375, 0.875, 0.118], ["Ge", 0.625, 0.125, 0.118], ["Ge", 0.875, 0.375, 0.118], ["Ge", 0.625, 0.625, 0.118], ["Ge", 0.875, 0.875, 0.118], ["Ge", 0.995, 0.0033, 0.0788], ["Ge", 0.2469, 0.2567, 0.0794], ["Ge", 0.9927, 0.508, 0.0767], ["Ge", 0.2474, 0.7564, 0.0784], ["Ge", 0.4995, 0.0041, 0.0759], ["Ge", 0.7495, 0.2491, 0.077], ["Ge", 0.4997, 0.4999, 0.0811], ["Ge", 0.752, 0.7507, 0.0753], ["Ge", 0.1202, 0.381, 0.0407], ["Ge", 0.3745, 0.1415, 0.039], ["Ge", 0.122, 0.8821, 0.0389], ["Ge", 0.3827, 0.6308, 0.0441], ["Ge", 0.6177, 0.3797, 0.04], ["Ge", 0.855, 0.106, 0.0378], ["Ge", 0.6296, 0.8819, 0.0356], ["Ge", 0.8727, 0.6261, 0.0311], ["Ge", 0.0106, 0.2219, 0.0091], ["Ge", 0.2295, 0.0374, 0.0026], ["Ge", 0.9849, 0.7851, 0.9944], ["Ge", 0.2571, 0.5113, 0.0062], ["Ge", 0.4668, 0.2919, 0.9972], ["Ge", 0.7502, 0.9673, 0.9832], ["Ge", 0.5246, 0.7254, 0.0015], ["Ge", 0.7212, 0.5025, 0.9951], ["O", 0.3569, 0.4062, 0.9844], ["Nb", 0.8689, 0.0428, 0.6149], ["O", 0.1359, 0.9588, 0.7282], ["O", 0.1292, 0.9629, 0.5676], ["O", 0.3183, 0.9756, 0.6116], ["O", 0.6701, 0.2575, 0.6774], ["Nb", 0.1863, 0.0987, 0.7119], ["Sm", 0.4237, 0.5489, 0.4984], ["O", 0.8963, 0.3705, 0.6191], ["O", 0.7329, 0.0884, 0.952], ["O", 0.7538, 0.4849, 0.6713], ["O", 0.5837, 0.4869, 0.5244], ["O", 0.4038, 0.2554, 0.8012], ["O", 0.3424, 0.5, 0.5538], ["Sm", 0.0031, 0.8482, 0.7591], ["O", 0.9672, 0.428, 0.7271], ["Nb", 0.8658, 0.8972, 0.4594], ["O", 0.6856, 0.8687, 0.8729], ["O", 0.1241, 0.4178, 0.9315], ["O", 0.7537, 0.5161, 0.7623], ["O", 0.1216, 0.1376, 0.9858], ["Nb", 0.7795, 0.6604, 0.7929], ["Sm", 0.4353, 0.0877, 0.5771], ["O", 0.1628, 0.1036, 0.6606], ["O", 0.4583, 0.7559, 0.9583], ["O", 0.9548, 0.1767, 0.5179], ["O", 0.5007, 0.9492, 0.8954], ["O", 0.4883, 0.6932, 0.8713], ["O", 0.9679, 0.6499, 0.7756], ["O", 0.34, 0.1191, 0.7248], ["O", 0.0929, 0.4462, 0.7943], ["O", 0.2805, 0.5598, 0.895], ["O", 0.7705, 0.9797, 0.6568], ["O", 0.1507, 0.6868, 0.8363], ["Nb", 0.6718, 0.0144, 0.9049], ["O", 0.8961, 0.6821, 0.8384], ["Nb", 0.6487, 0.0988, 0.6662], ["O", 0.7847, 0.3323, 0.5393], ["O", 0.672, 0.5379, 0.8968], ["O", 0.4764, 0.2571, 0.9494], ["Sm", 0.7061, 0.9083, 0.7556], ["O", 0.8347, 0.3599, 0.8914], ["Nb", 0.1816, 0.0536, 0.6069], ["O", 0.8074, 0.286, 0.4335], ["O", 0.2422, 0.7797, 0.8946], ["O", 0.71, 0.4014, 0.9597], ["O", 0.6202, 0.6272, 0.4091], ["O", 0.7665, 0.1729, 0.6216], ["Nb", 0.9032, 0.8516, 0.6778], ["O", 0.3395, 0.545, 0.8208], ["O", 0.0699, 0.766, 0.9541], ["O", 0.2622, 0.1807, 0.5837], ["O", 0.6473, 0.3959, 0.6], ["O", 0.9387, 0.2908, 0.9708], ["Sm", 0.7914, 0.2134, 0.4885], ["O", 0.6453, 0.7404, 0.8055], ["O", 0.6049, 0.2389, 0.5055], ["Nb", 0.3352, 0.6644, 0.8576], ["Nb", 0.8271, 0.5615, 0.8807], ["Nb", 0.6945, 0.3786, 0.7935], ["O", 0.9517, 0.9653, 0.4218], ["O", 0.7683, 0.7276, 0.7434], ["Nb", 0.9693, 0.3635, 0.9264], ["O", 0.4024, 0.0439, 0.5177], ["O", 0.4357, 0.7296, 0.4978], ["Sm", 0.8541, 0.5902, 0.7092], ["Sm", 0.273, 0.7978, 0.952], ["O", 0.7777, 0.5161, 0.8291], ["Sm", 0.1007, 0.6105, 0.9168], ["Nb", 0.2964, 0.3485, 0.5522], ["Sm", 0.4407, 0.1831, 0.4769], ["O", 0.5475, 0.4522, 0.8061], ["O", 0.8706, 0.3014, 0.7888], ["Nb", 0.0396, 0.5853, 0.8195], ["O", 0.4683, 0.2771, 0.5657], ["Sm", 0.9774, 0.0013, 0.5354], ["O", 0.0584, 0.1947, 0.8224], ["Nb", 0.1826, 0.8982, 0.8508], ["Sm", 0.4992, 0.1379, 0.7596], ["Sm", 0.875, 0.2196, 0.8485], ["Sm", 0.9626, 0.3019, 0.5659], ["Sm", 0.6398, 0.3399, 0.9064], ["O", 0.7752, 0.7779, 0.4366], ["O", 0.7888, 0.0156, 0.4833], ["O", 0.4671, 0.0044, 0.4417], ["O", 0.4509, 0.487, 0.4414], ["O", 0.1161, 0.6365, 0.4112], ["O", 0.0051, 0.5119, 0.8665], ["O", 0.2259, 0.6052, 0.9689], ["O", 0.8714, 0.9394, 0.7225], ["O", 0.2678, 0.819, 0.4341], ["O", 0.1346, 0.3676, 0.5555], ["O", 0.8468, 0.8743, 0.7976], ["Nb", 0.1651, 0.2072, 0.862], ["O", 0.3314, 0.3262, 0.5033], ["O", 0.8269, 0.9725, 0.572], ["O", 0.8938, 0.9054, 0.9817], ["O", 0.5361, 0.0821, 0.6316], ["O", 0.3035, 0.9879, 0.9614], ["O", 0.3354, 0.2373, 0.4297], ["O", 0.6335, 0.6293, 0.9791], ["O", 0.6265, 0.1397, 0.4118], ["O", 0.922, 0.5261, 0.9307], ["O", 0.2505, 0.0526, 0.8601], ["O", 0.0954, 0.2154, 0.7384], ["Sm", 0.5271, 0.8689, 0.8368], ["O", 0.9854, 0.9348, 0.6384], ["O", 0.8088, 0.0562, 0.875], ["Nb", 0.7494, 0.3622, 0.6393], ["O", 0.8046, 0.7356, 0.6659], ["Sm", 0.8728, 0.8686, 0.8582], ["O", 0.9995, 0.7474, 0.7045], ["O", 0.2556, 0.2133, 0.9108], ["O", 0.9984, 0.1335, 0.5958], ["O", 0.1108, 0.9084, 0.8067], ["O", 0.6355, 0.2729, 0.7608], ["Sm", 0.6223, 0.7232, 0.9169], ["Nb", 0.6184, 0.353, 0.5477], ["Nb", 0.0115, 0.3352, 0.764], ["O", 0.3366, 0.8204, 0.8319], ["O", 0.2424, 0.3439, 0.8511], ["O", 0.9709, 0.8545, 0.4943], ["O", 0.4633, 0.3739, 0.8781], ["O", 0.1281, 0.1229, 0.4073], ["O", 0.0247, 0.2367, 0.892], ["O", 0.0495, 0.9022, 0.8795], ["O", 0.6786, 0.8838, 0.9459], ["Nb", 0.4115, 0.3903, 0.8284], ["O", 0.6963, 0.29, 0.8381], ["O", 0.5864, 0.1519, 0.8958], ["Sm", 0.4, 0.0953, 0.9167], ["Sm", 0.3165, 0.3873, 0.9212], ["Sm", 0.3711, 0.8849, 0.4798], ["O", 0.6086, 0.04, 0.7142], ["O", 0.8211, 0.7111, 0.9017], ["O", 0.5643, 0.9885, 0.7909]]}, "structure_after_r2scan": {"lattice_angstrom": [[11.361, 0.0, 0.0], [0.0, 11.361, 0.0], [0.0, 0.0, 36.116]], "sites_fractional": [["Ge", 0.0217, 0.0234, 0.3815], ["Ge", 0.2294, 0.2219, 0.3931], ["Ge", 0.0169, 0.5163, 0.4108], ["Ge", 0.224, 0.7427, 0.3955], ["Ge", 0.5181, 0.0293, 0.396], ["Ge", 0.7336, 0.2393, 0.3917], ["Ge", 0.5104, 0.5097, 0.3972], ["Ge", 0.7289, 0.717, 0.3922], ["Ge", 0.1167, 0.3826, 0.358], ["Ge", 0.375, 0.1223, 0.3518], ["Ge", 0.1272, 0.8694, 0.3495], ["Ge", 0.3693, 0.6247, 0.3579], ["Ge", 0.6202, 0.3781, 0.3541], ["Ge", 0.8687, 0.1319, 0.3501], ["Ge", 0.6246, 0.8765, 0.3565], ["Ge", 0.8865, 0.6083, 0.3566], ["Ge", 0.0026, 0.2573, 0.3151], ["Ge", 0.2524, 0.9976, 0.3133], ["Ge", 0.9931, 0.7448, 0.3148], ["Ge", 0.2486, 0.4979, 0.317], ["Ge", 0.499, 0.2513, 0.3147], ["Ge", 0.7477, 0.9969, 0.3147], ["Ge", 0.4957, 0.7496, 0.3173], ["Ge", 0.7507, 0.5002, 0.3157], ["Ge", 0.125, 0.125, 0.2752], ["Ge", 0.375, 0.375, 0.2752], ["Ge", 0.125, 0.625, 0.2752], ["Ge", 0.375, 0.875, 0.2752], ["Ge", 0.625, 0.125, 0.2752], ["Ge", 0.875, 0.375, 0.2752], ["Ge", 0.625, 0.625, 0.2752], ["Ge", 0.875, 0.875, 0.2752], ["Ge", 0.0, 0.0, 0.2359], ["Ge", 0.25, 0.25, 0.2359], ["Ge", 0.0, 0.5, 0.2359], ["Ge", 0.25, 0.75, 0.2359], ["Ge", 0.5, 0.0, 0.2359], ["Ge", 0.75, 0.25, 0.2359], ["Ge", 0.5, 0.5, 0.2359], ["Ge", 0.75, 0.75, 0.2359], ["Ge", 0.125, 0.375, 0.1966], ["Ge", 0.375, 0.125, 0.1966], ["Ge", 0.125, 0.875, 0.1966], ["Ge", 0.375, 0.625, 0.1966], ["Ge", 0.625, 0.375, 0.1966], ["Ge", 0.875, 0.125, 0.1966], ["Ge", 0.625, 0.875, 0.1966], ["Ge", 0.875, 0.625, 0.1966], ["Ge", 0.0, 0.25, 0.1573], ["Ge", 0.25, 0.0, 0.1573], ["Ge", 0.0, 0.75, 0.1573], ["Ge", 0.25, 0.5, 0.1573], ["Ge", 0.5, 0.25, 0.1573], ["Ge", 0.75, 0.0, 0.1573], ["Ge", 0.5, 0.75, 0.1573], ["Ge", 0.75, 0.5, 0.1573], ["Ge", 0.125, 0.125, 0.118], ["Ge", 0.375, 0.375, 0.118], ["Ge", 0.125, 0.625, 0.118], ["Ge", 0.375, 0.875, 0.118], ["Ge", 0.625, 0.125, 0.118], ["Ge", 0.875, 0.375, 0.118], ["Ge", 0.625, 0.625, 0.118], ["Ge", 0.875, 0.875, 0.118], ["Ge", 0.9953, 0.0014, 0.079], ["Ge", 0.2481, 0.2549, 0.0797], ["Ge", 0.9972, 0.5034, 0.0774], ["Ge", 0.2507, 0.7524, 0.0793], ["Ge", 0.504, 0.9983, 0.0772], ["Ge", 0.7527, 0.2448, 0.0779], ["Ge", 0.5012, 0.4967, 0.0814], ["Ge", 0.7536, 0.7479, 0.0763], ["Ge", 0.1203, 0.3755, 0.0394], ["Ge", 0.3755, 0.1312, 0.0414], ["Ge", 0.1229, 0.8756, 0.0408], ["Ge", 0.3824, 0.6256, 0.0437], ["Ge", 0.6201, 0.3719, 0.0416], ["Ge", 0.8574, 0.1039, 0.0369], ["Ge", 0.6338, 0.8771, 0.0354], ["Ge", 0.8752, 0.6214, 0.0334], ["Ge", 0.0148, 0.2146, 0.008], ["Ge", 0.2315, 0.0266, 0.0054], ["Ge", 0.9884, 0.7754, 0.9976], ["Ge", 0.2634, 0.4986, 0.0059], ["Ge", 0.472, 0.2759, 0.0009], ["Ge", 0.7611, 0.9609, 0.9843], ["Ge", 0.5314, 0.7169, 0.0031], ["Ge", 0.7268, 0.4949, 0.999], ["O", 0.364, 0.3873, 0.988], ["Nb", 0.8857, 0.0195, 0.6077], ["O", 0.1492, 0.9337, 0.7241], ["O", 0.181, 0.9616, 0.5525], ["O", 0.3553, 0.9678, 0.6028], ["O", 0.7327, 0.2203, 0.6777], ["Nb", 0.1913, 0.0713, 0.7036], ["Sm", 0.4464, 0.5511, 0.4973], ["O", 0.9322, 0.3598, 0.6246], ["O", 0.7309, 0.0786, 0.9524], ["O", 0.7559, 0.4574, 0.6708], ["O", 0.6132, 0.4938, 0.5249], ["O", 0.4037, 0.2273, 0.8037], ["O", 0.3639, 0.5095, 0.5547], ["Sm", 0.0071, 0.8294, 0.7551], ["O", 0.9888, 0.4018, 0.7239], ["Nb", 0.8705, 0.8811, 0.457], ["O", 0.6975, 0.8479, 0.8721], ["O", 0.1249, 0.3999, 0.9272], ["O", 0.7601, 0.4889, 0.7578], ["O", 0.1289, 0.1289, 0.9871], ["Nb", 0.7867, 0.6241, 0.7896], ["Sm", 0.4764, 0.0965, 0.5722], ["O", 0.1777, 0.0665, 0.6516], ["O", 0.4691, 0.7464, 0.9595], ["O", 0.9815, 0.1737, 0.5149], ["O", 0.5146, 0.92, 0.8977], ["O", 0.496, 0.6688, 0.8687], ["O", 0.9793, 0.6187, 0.7727], ["O", 0.3419, 0.0999, 0.7168], ["O", 0.1067, 0.4191, 0.7908], ["O", 0.284, 0.5409, 0.8922], ["O", 0.7787, 0.9566, 0.6482], ["O", 0.152, 0.6544, 0.8399], ["Nb", 0.6843, 0.9915, 0.9049], ["O", 0.8982, 0.652, 0.8328], ["Nb", 0.6706, 0.0745, 0.6659], ["O", 0.8128, 0.3378, 0.5371], ["O", 0.6758, 0.5122, 0.8961], ["O", 0.4872, 0.2377, 0.9532], ["Sm", 0.711, 0.8867, 0.7533], ["O", 0.8361, 0.3291, 0.8885], ["Nb", 0.2173, 0.0417, 0.5972], ["O", 0.809, 0.2894, 0.4298], ["O", 0.2605, 0.761, 0.895], ["O", 0.7219, 0.3944, 0.9634], ["O", 0.6171, 0.6211, 0.4057], ["O", 0.8021, 0.1614, 0.6113], ["Nb", 0.9091, 0.8257, 0.6714], ["O", 0.3502, 0.5218, 0.8185], ["O", 0.0721, 0.734, 0.9591], ["O", 0.2891, 0.1802, 0.5806], ["O", 0.681, 0.3785, 0.5995], ["O", 0.9451, 0.2682, 0.967], ["Sm", 0.8133, 0.2123, 0.4864], ["O", 0.6636, 0.7226, 0.8024], ["O", 0.6261, 0.2349, 0.5091], ["Nb", 0.3426, 0.6394, 0.8551], ["Nb", 0.8264, 0.5322, 0.8769], ["Nb", 0.6974, 0.3474, 0.7878], ["O", 0.9439, 0.9437, 0.416], ["O", 0.7962, 0.7077, 0.7431], ["Nb", 0.9749, 0.3389, 0.9223], ["O", 0.4224, 0.061, 0.5135], ["O", 0.4384, 0.7372, 0.4949], ["Sm", 0.8744, 0.5643, 0.7054], ["Sm", 0.2764, 0.7776, 0.9543], ["O", 0.7725, 0.484, 0.8263], ["Sm", 0.0968, 0.6017, 0.9112], ["Nb", 0.3218, 0.3574, 0.5524], ["Sm", 0.4591, 0.1982, 0.4712], ["O", 0.552, 0.4228, 0.8022], ["O", 0.8795, 0.279, 0.7821], ["Nb", 0.0495, 0.5533, 0.8163], ["O", 0.4893, 0.2939, 0.5665], ["Sm", 0.0047, 0.9901, 0.5288], ["O", 0.0776, 0.1818, 0.817], ["Nb", 0.1857, 0.869, 0.8528], ["Sm", 0.4921, 0.1168, 0.7569], ["Sm", 0.8837, 0.1906, 0.8427], ["Sm", 0.9875, 0.2893, 0.5674], ["Sm", 0.6472, 0.3127, 0.9122], ["O", 0.7696, 0.7633, 0.4376], ["O", 0.8116, 0.008, 0.4818], ["O", 0.4606, 0.0052, 0.4397], ["O", 0.4755, 0.4581, 0.4405], ["O", 0.1219, 0.634, 0.4103], ["O", 0.0001, 0.4762, 0.8605], ["O", 0.2436, 0.5721, 0.9637], ["O", 0.8772, 0.9186, 0.7147], ["O", 0.2616, 0.8269, 0.4327], ["O", 0.1595, 0.3688, 0.5577], ["O", 0.8569, 0.8994, 0.7936], ["Nb", 0.177, 0.1901, 0.8591], ["O", 0.3544, 0.3421, 0.5029], ["O", 0.8437, 0.955, 0.5643], ["O", 0.9067, 0.9004, 0.9834], ["O", 0.5586, 0.0925, 0.6317], ["O", 0.3078, 0.9727, 0.9656], ["O", 0.3124, 0.24, 0.4316], ["O", 0.6381, 0.6176, 0.9819], ["O", 0.6173, 0.1464, 0.4113], ["O", 0.9228, 0.4992, 0.9259], ["O", 0.2465, 0.0264, 0.8592], ["O", 0.0994, 0.1845, 0.7311], ["Sm", 0.5322, 0.8499, 0.8357], ["O", 0.9894, 0.8992, 0.6305], ["O", 0.8226, 0.0334, 0.8769], ["Nb", 0.7807, 0.3372, 0.6392], ["O", 0.8069, 0.7103, 0.6622], ["Sm", 0.8877, 0.849, 0.853], ["O", 0.0093, 0.7257, 0.6984], ["O", 0.2655, 0.1942, 0.9081], ["O", 0.0275, 0.0979, 0.5895], ["O", 0.0924, 0.8735, 0.8121], ["O", 0.6313, 0.2546, 0.753], ["Sm", 0.6298, 0.7058, 0.9167], ["Nb", 0.647, 0.3577, 0.5475], ["Nb", 0.0264, 0.3043, 0.7601], ["O", 0.3344, 0.7957, 0.8299], ["O", 0.2506, 0.3307, 0.8508], ["O", 0.9858, 0.8344, 0.4876], ["O", 0.474, 0.3524, 0.878], ["O", 0.1177, 0.1172, 0.406], ["O", 0.0353, 0.2136, 0.8878], ["O", 0.0594, 0.8519, 0.8848], ["O", 0.7022, 0.8677, 0.9463], ["Nb", 0.4211, 0.3662, 0.8284], ["O", 0.7015, 0.2492, 0.8288], ["O", 0.5946, 0.126, 0.8944], ["Sm", 0.4094, 0.0729, 0.9197], ["Sm", 0.3221, 0.3753, 0.9226], ["Sm", 0.3558, 0.8951, 0.4827], ["O", 0.6135, 0.0179, 0.7112], ["O", 0.833, 0.6822, 0.8973], ["O", 0.561, 0.9657, 0.7877]]}, "definitions": "The barrier for holes is the channel's valence edge less the insulator's, and that for electrons is the insulator's conduction edge less the channel's. By our own rule, the glass's valence edge passes over one filled level for every 20 anions, which in oxides usually puts it 0.2 to 0.7 eV under the highest, and with nitrogen can put it further. Its conduction edge passes over up to as many empty levels that are spread over fewer than ten atoms.", "run_times": ["r²SCAN and HSE06 on the channel's crystal in our DFT code (8 atoms): 44 s on 16 vCPUs (Intel Xeon).", "melt, quench and vibrations of the glass with PET-MAD, 6 runs (96 atoms): 1,449 to 2,962 s each on 4 vCPUs (AMD EPYC).", "r²SCAN relaxation of the glass in our DFT code, 6 runs (96 atoms): 382 to 1,274 s each on 16 vCPUs (Intel Xeon).", "levels of the glass in our DFT code, once with HSE06 and twice with dielectric-dependent PBE0, 6 runs (96 atoms): 202 to 766 s each on 16 vCPUs (AMD EPYC, Intel Xeon).", "melt and quench of the insulator on the channel with PET-MAD, 10 runs (224 atoms): 546 to 1,576 s each on 16 vCPUs (AMD EPYC, Intel Xeon).", "r²SCAN relaxation of the stack in our DFT code, 10 runs (224 atoms): 318 to 678 s each on 16 vCPUs (AMD EPYC, Intel Xeon)."]}